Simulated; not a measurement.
{"material": "amorphous Sb₂₅As₁₂Se₅₁S₁₂", "family": "selector and phase-change alloys", "design": {"base": "Se", "second": "Sb", "second_percent": 25, "third": "As", "third_percent": 12, "fourth": "S", "fourth_percent": 12}, "nominal_atomic_percent": {"As": 12.0, "S": 12.0, "Sb": 25.0, "Se": 51.0}, "method": "One cell of this glass. A learned potential (a NEP) made a melt of about 100 atoms at 1400 K. The DFT code then cooled it on r²SCAN+rVV10's own forces, from 1200 to 300 K at 14 K/ps under 0.3 GPa, at Γ, with large-core PAW datasets, a cutoff of 300 eV, a smearing of 0.15 eV, steps of 7 fs and a loose convergence of the electrons. It then relaxed the atoms and the volume at 0 K, with its usual datasets. One cell's values scatter about the glass's. The load was chosen to bring six trial glasses near their measured densities when a learned potential cooled them. So fast a quench leaves more disorder than a real glass has, and the composition may really crystallise or unmix. The DFT code calculated the cells in r²SCAN+rVV10 at Γ, without spin. A cell counts as relaxed if no force is over 0.15 eV/Å. A learned potential proposes how the ions follow a strain or a field, and directions in which it slides are pinned. That can leave one cell's modulus a fifth too high. The moduli are Voigt's averages, an upper bound. Neighbours are counted within 0.4 Å of the sum of their covalent radii but not across four-membered rings, and their means are over the atoms. The mean bond length averages each kind of bond's median. The formation energy is from the elements' crystals, in the same build and at the same cutoff but on their own k-meshes, with no correction. The electrons' responses are plain r²SCAN's. ε∞ and the Born charges are by perturbation theory, on a shifted 2×2×2 mesh. The spectrum is the DFT code's, of independent electrons on a 2×2×2 mesh, with the empty bands raised by HSE06's shift. Tauc's line is fitted where α is 100,000 to 400,000 per cm. The index is at 1550 nm, from that spectrum alone. The index leaves out the defects' absorption, below the Tauc gap or under 0.25 eV in r²SCAN. From that cut up to the foot of the range of Tauc's fit, or to 0.2 eV above the cut if that is higher, ε₂ is capped by a curve of Tauc's form, (1 − cut/E)², which is scaled to meet the spectrum there, so that ε₂ falls to zero with no step. That shape is a choice. The cut, and the share of ε₂ that the cap keeps, are the whole glass's. A nearly gapless cell's index can be a fifth from the others'.", "check_against_measurements": "None of these values has been checked against measurements.", "atoms_in_the_cell": {"As": 12, "S": 12, "Sb": 24, "Se": 50}, "density_g_per_cm3": 4.716, "youngs_modulus_gpa": null, "mean_coordination": 2.388, "mean_bond_length_angstrom": 2.514, "formation_energy_ev_per_atom": -0.128, "static_dielectric_constant": 17.943, "refractive_index": 3.014, "tauc_gap_ev": 1.572, "bulk_modulus_gpa": null, "shear_modulus_gpa": null, "electronic_dielectric_constant": 9.181, "hse06_gap_between_levels_at_gamma_ev": 1.647, "failures": [], "structure_relaxed_by_dft": {"cubic_cell_side_angstrom": 14.213, "positions_angstrom": {"As": [[12.877, 7.45, 5.821], [3.898, 6.59, 12.571], [2.415, 4.227, 6.693], [8.546, 3.903, 11.063], [12.868, 3.46, 5.831], [0.174, 10.374, 0.13], [13.778, 9.071, 10.742], [3.117, 13.112, 4.07], [12.386, 13.793, 5.302], [5.925, 11.73, 6.638], [14.145, 6.699, 11.523], [10.559, 6.975, 10.037]], "S": [[3.418, 7.688, 10.658], [14.183, 8.516, 8.591], [6.049, 2.907, 6.854], [4.936, 8.368, 13.607], [12.966, 12.084, 14.005], [1.912, 7.926, 0.256], [3.413, 1.055, 13.436], [11.8, 2.489, 7.559], [2.76, 4.21, 0.607], [1.576, 11.206, 1.79], [9.475, 9.236, 13.96], [8.701, 4.353, 8.875]], "Sb": [[0.008, 6.986, 1.484], [4.93, 9.553, 11.323], [6.224, 4.765, 8.495], [7.406, 7.236, 12.942], [9.439, 11.718, 13.815], [2.998, 9.098, 2.154], [5.631, 0.974, 8.346], [11.293, 10.884, 7.468], [10.844, 3.165, 13.719], [4.728, 7.367, 5.634], [1.059, 3.861, 3.604], [0.271, 2.637, 9.448], [3.673, 14.009, 11.322], [9.115, 13.703, 2.694], [9.204, 8.863, 2.181], [2.876, 3.259, 12.523], [6.905, 5.836, 1.721], [5.543, 1.267, 3.024], [13.963, 10.638, 4.07], [9.669, 2.034, 6.297], [0.146, 13.637, 12.641], [1.643, 9.775, 7.204], [9.666, 6.387, 4.849], [7.867, 0.08, 11.236]], "Se": [[12.718, 12.726, 3.183], [5.846, 12.626, 11.719], [8.904, 9.827, 7.808], [11.602, 0.841, 0.373], [11.375, 9.126, 10.773], [7.644, 11.426, 2.495], [0.315, 11.87, 6.488], [11.18, 6.315, 7.067], [5.781, 2.178, 10.59], [0.32, 2.979, 12.024], [13.013, 13.469, 10.391], [6.882, 11.885, 0.266], [6.697, 8.266, 2.641], [0.505, 1.924, 5.272], [12.826, 9.266, 1.645], [7.638, 10.184, 5.848], [13.765, 1.565, 1.075], [7.312, 8.622, 10.783], [4.29, 5.557, 3.767], [5.09, 10.032, 8.25], [12.558, 5.668, 10.055], [11.6, 9.542, 5.202], [2.543, 2.452, 1.982], [9.501, 6.135, 1.73], [10.42, 2.382, 11.243], [9.37, 3.888, 4.402], [4.356, 13.355, 2.051], [7.781, 0.607, 0.543], [13.145, 3.619, 2.114], [3.304, 6.306, 7.563], [0.167, 5.037, 7.05], [12.808, 6.591, 13.473], [7.463, 0.266, 4.543], [1.718, 7.88, 3.977], [6.978, 6.595, 6.769], [0.715, 0.061, 9.27], [11.172, 1.371, 4.23], [5.867, 5.263, 12.092], [6.447, 4.506, 3.93], [10.295, 12.816, 6.076], [2.761, 3.028, 8.809], [4.287, 11.115, 5.01], [2.119, 12.0, 12.177], [8.02, 14.103, 8.638], [3.092, 11.07, 8.947], [12.124, 6.412, 3.778], [9.699, 5.933, 12.161], [9.422, 12.051, 11.298], [8.445, 2.94, 0.533], [3.971, 0.87, 5.133]]}}, "notes_on_the_results": {"why_null": "Values of youngs_modulus_gpa, bulk_modulus_gpa and shear_modulus_gpa that aren't known to be sound are left out."}, "run_times": ["melt and quench on a learned NEP in LAMMPS, and an anneal on PET-MAD-S 1.6, of which only 4 hot melts are used here, 6 runs (98 to 102 atoms): 731 to 1,021 s each on 4 vCPUs (AMD EPYC, Intel Xeon).", "r²SCAN+rVV10 dynamics in the DFT code, for one of a quench's four stages, 16 runs (98 to 102 atoms): 275 to 356 s each on one H100.", "r²SCAN+rVV10 relaxation, 4 runs (98 to 102 atoms): 417 to 554 s each on 8 vCPUs (Intel Xeon).", "r²SCAN optical spectrum and HSE06 levels in the DFT code, 4 runs (98 to 102 atoms): 288 to 374 s each on 16 vCPUs (Intel Xeon).", "r²SCAN+rVV10 elastic constants in the DFT code, with the ions' moves proposed by the learned potential PET-MAD-S 1.6, 4 runs (98 to 102 atoms): 147 to 533 s each on 16 vCPUs (AMD EPYC, Intel Xeon).", "r²SCAN response to a field in the DFT code, 4 runs (98 to 102 atoms): 23 to 36 s each on one H100.", "r²SCAN+rVV10 force constants in the DFT code, along moves proposed by the learned potential PET-MAD-S 1.6, 4 runs (98 to 102 atoms): 121 to 262 s each on 16 vCPUs (AMD EPYC, Intel Xeon)."]}